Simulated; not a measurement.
{"formula": "NbMnCoAl", "space_group": "F-43m", "property": "elastic stiffness", "method": {"name": "r²SCAN, from the stresses under strains of about 1% with the atoms relaxed, at 0 K", "program": "dft", "known_error": "In our tests of r²SCAN on semiconductors and insulators without moments, the bulk modulus was typically 6% from the measured one (167 crystals), and the shear modulus 4%, mostly too high (57). The strained cells have tetrahedra with Blöchl's correction."}, "notes": ["The constants are the independent ones, in Voigt's notation.", "The first three moduli are a polycrystal's, as Hill's means of Reuss's and Voigt's bounds, and they give the sound speeds and the Debye temperature. The hydrostatic bulk modulus is a single crystal's, in the limit of zero pressure. The minimum conductivity is Cahill's estimate of what vibrations alone would carry in the same solid fully disordered, at high temperature, and isn't the crystal's.", "An elastically stable crystal can still have unstable vibrations.", "The remaining notes are on the crystal's structure and ground state.", "r²SCAN puts the magnetic metals Cr, Fe and Co too low in energy beside many of their compounds, so one that has been made can seem unstable, most of all where that element is among its competing phases.", "In an intermetallic compound, boride, carbide or silicide of a transition metal, the gap in r²SCAN can be too wide as well as too narrow."], "values": {"bulk_modulus_GPa": 217, "shear_modulus_GPa": 132, "young_modulus_GPa": 329, "poisson_ratio": 0.25, "elastically_stable": true, "elastic_constants_GPa": {"C11": 392, "C12": 129, "C44": 132}, "density_g_per_cm3": 7.53, "hydrostatic_bulk_modulus_GPa": 217, "bulk_modulus_bounds_GPa": [217, 217], "shear_modulus_bounds_GPa": [132, 132], "universal_anisotropy_index": 0.0, "bulk_over_shear_modulus": 1.64, "young_moduli_along_x_y_z_GPa": [328, 328, 328], "linear_compressibilities_along_x_y_z_per_TPa": [1.54, 1.54, 1.54], "longitudinal_sound_speed_km_per_s": 7.22, "transverse_sound_speed_km_per_s": 4.19, "mean_sound_speed_km_per_s": 4.65, "debye_temperature_K": 590, "minimum_lattice_thermal_conductivity_W_per_m_K": 1.6}, "structure": {"cell": {"a": 5.909}, "sites": [["Nb", "4a", 0, 0, 0], ["Mn", "4c", 0.25, 0.25, 0.25], ["Co", "4d", 0.75, 0.75, 0.75], ["Al", "4b", 0.5, 0.5, 0.5]], "relaxed_in": "r²SCAN", "starting_structure": "a calculated one from the Open Quantum Materials Database"}, "ground_state": {"method": "r²SCAN", "program": "dft", "energy_above_hull_meV_per_atom": 108, "magnetic_order": "none"}, "run_times": {"this_property": ["r²SCAN relaxation in a fixed cell for the elastic constants, 2 runs (4 atoms, 18×18×18 k-mesh, 3 steps): 12 to 17 s each on 16 vCPUs."]}}